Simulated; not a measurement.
{"formula": "Rb4Pa3PuS12", "space_group": "Im-3m", "property": "effective masses", "method": {"name": "r²SCAN+rVV10 without spin–orbit coupling or phonons, as the bare bands' conductivity masses, averaged over each edge's carriers at 300 K", "program": "The DFT code and BoltzTraP2 26.3.1", "known_error": "We have no test on magnets or on bands as narrow as its electrons', whose masses depend strongly on the functional, and whose real carriers often hop as small polarons."}, "notes": ["The distance to the next band is the least at one k-point, among the states within 0.1 eV of the edge.", "The masses are averaged over magnetic domains.", "Spin–orbit coupling splits a degenerate valence top, and in our tests on nine cubic crystals made the holes' density-of-states mass 1.8 times lighter.", "The moments are held in their order, which a real crystal may have lost at 300 K. Another order, even of nearly the same energy, can halve or double a heavy mass.", "The calculated cell is nearly 8 copies of a smaller one. That folds the bands, so the next band can be the same one, brought from another wavevector.", "In reality an actinide's 5f bands are much changed by spin–orbit coupling and by correlation, which are left out, so the figures for any edge that is made of them are only a rough guide.", "The remaining notes are on the crystal's structure and ground state.", "Few compounds of Pa have been made, so a missing competing phase is likelier than usual.", "A partly filled 5f shell has several states in r²SCAN, and a calculation can end in one that is up to 0.1 eV per atom above the lowest, with another gap and another ranking of the magnetic orders.", "r²SCAN puts the filled 5f levels of plutonium too high and the empty ones too low, so the real gap may be much wider than r²SCAN's.", "r²SCAN+rVV10 can choose the wrong magnetic order, or give one to a crystal that really has none."], "caution": "Some of these results are doubtful; see the notes after them.", "values": {"electron_mass_mₑ": 7.0, "electron_density_of_states_mass_mₑ": 13, "effective_density_of_conduction_states_at_300_K_per_cm3": 1.2e+21, "distance_to_the_next_conduction_band_of_its_spin_eV": 0.0, "hole_mass_mₑ": 0.73, "hole_density_of_states_mass_mₑ": 3.3, "effective_density_of_valence_states_at_300_K_per_cm3": 1.5e+20, "distance_to_the_next_valence_band_of_its_spin_eV": 0.0}, "structure": {"cell": {"a": 10.433}, "sites": [["Rb", "8c", 0.25, 0.25, 0.25], ["Pa", "6b", 0, 0.5, 0.5], ["Pu", "2a", 0, 0, 0], ["S", "12d", 0.25, 0, 0.5], ["S", "12e", 0.2491, 0, 0]], "relaxed_in": "r²SCAN+rVV10", "starting_structure": "a calculated one from the Alexandria database"}, "ground_state": {"method": "r²SCAN+rVV10", "program": "dft", "energy_above_hull_meV_per_atom": 56, "magnetic_order": "antiferromagnetic"}, "notes_on_the_results": {"notes": ["Three bands of one spin meet at the valence top, to within 5 meV.", "HSE06 leaves no gap, so the real crystal may be a semimetal without these band edges.", "The remaining notes are on the crystal's structure and ground state.", "The ground state's moments on plutonium are the spins alone, without the orbital moments that spin–orbit coupling brings. The real moments on plutonium, and their order, may be quite different, or they may vanish.", "The ground state's band edges weren't searched for again with spin–orbit coupling, so its gap with that may be too wide."]}, "run_times": {"this_property": ["r²SCAN+rVV10 single point with band energies, 9 runs (40 atoms, 32 k-points, spin-polarised): from 2.8 min (bands at 1 k-point) to 17 min (bands at 95 k-points) on 16 vCPUs (Intel Xeon), summing to 92 min.", "BoltzTraP2, band interpolation and Boltzmann transport (40 atoms, 20 bands, 586 irreducible k-points): 10 s on 4 vCPUs (AMD EPYC).", "Together these used 24 vCPU-hours."]}}